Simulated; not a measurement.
{"reaction": "[Mn(H₂O)₆]³⁺ + C₂H₄O₇P₂⁴⁻ ⇌ [Mn(C₂H₅O₇P₂)(OH)(H₂O)₃]⁻ + 2 H₂O", "what": "Binding of C₂H₄O₇P₂⁴⁻, to give Mn(III) with 1 × 1-hydroxyethane-1,1-diphosphonate, at a net charge of −1", "ligand": {"name": "1-hydroxyethane-1,1-diphosphonate", "as_a_neutral_molecule": "C₂H₈O₇P₂", "SMILES_without_its_movable_protons,_and_with_its_donors_numbered": "[O-:1]P([O-:2])(=[O:3])C(C)([O-:7])P([O-:4])([O-:5])=[O:6]"}, "about": "An equilibrium in water at 25 °C and infinite dilution, of the sort that decides what wet etches, cleans and polishes dissolve and keep in solution. A complex here has one central atom, and is given in its lowest form found, with whatever number of bound waters that has. Ions and ligands are crossed to fill series, so many of these species would really precipitate, polymerise or react further, or form too slowly to be seen, and none of that is considered.", "series": ["Binding of C₂H₄O₇P₂⁴⁻, to give M(III) with 1 × 1-hydroxyethane-1,1-diphosphonate, at a net charge of −1", "Binding of L, with a charge of −4, to give Mn(III) with 1 × L, at a net charge of −1", "Binding of C₂H₄O₇P₂⁴⁻, to give Mn(III) with n × 1-hydroxyethane-1,1-diphosphonate, at a net charge of +3 − 4n"], "method": {"solvent": "There are two models of the water, both inside a continuum. The fuller one gives each solute 12 explicit outer waters, beyond any that are bound to its centre. The other has no outer waters. The continuum has no hydrogen bonds, and hydrates small or highly charged ions too weakly, so without outer waters a reaction that neutralises charge is often too favourable by many powers of ten.", "structures": "The learned potential OrbMol-v2, with a cheap continuum and corrections from DFT, searched the number of bound waters, the donors, the protons' places, the shape and the conformation. The lowest forms were then relaxed in B3LYP-D4 by PySCF, in C-PCM water with SMD's radii, with def2-SVP on H to F, def2-TZVP on heavier atoms (less the main groups' f functions), and diffuse functions on N, chalcogens and halogens. They were ranked by their free energy in ωB97M-V, the main method, less 8 kJ/mol for each bound water, which is our estimate of its gain from outer waters. The lowest was given outer waters, as were any close second and any likely form with one or two more bound waters, which may last only among outer ones. The lowest of those was then taken, by that method and the potential's vibrations, or by DFT's own where those were in doubt. It's used in every method. The model with no outer waters uses the form from which that cluster was begun, which needn't be its own lowest. Except under its clusters, a species is described below as it is with no outer waters.", "outer_waters": "The learned potential searched about 250 arrangements of the outer waters on that form, and B3LYP-D4 relaxed the whole of the likeliest cluster in which the solute keeps its protons and ligands. Its vibrations are from one-sided differences of DFT's forces, less the potential's estimate of their anharmonic error. A solute X has the chemical potential of X(H₂O)₁₂, less that of (H₂O)₁₂ at a twelfth of the liquid's concentration. One minimum so stands for the liquid's many arrangements. Bound waters may come off as it relaxes, which leaves more than 12 outer ones, and those further ones are subtracted at water's own chemical potential. The solute's conformation isn't searched again among the waters, so it may keep an inner hydrogen bond that they would really open. A free ligand, or an ion with only water's ligands, usually has the mean of two or three independent searches. Any CCSD(T) value with outer waters is ωB97M-V's, plus what CCSD(T) changes in the reaction without them, in which each proton is for this counted as H₃O⁺ less H₂O. There is none if a species has another form among the waters.", "free_energies": "All methods share the terms for nuclear motion: a rigid rotor with B3LYP-D4's unscaled harmonic vibrations, from differences of its forces, with Grimme's free-rotor entropy for modes under about 100 cm⁻¹. Small imaginary wavenumbers, which waters' nearly free turns often give, count as real. The terms include the spin's multiplicity and the symmetry number, which for a complex and its clusters is that of its donors on the nearest ideal polyhedron, halved if it's chiral and its ligand isn't. A linear complex has the whole molecule's, if that is larger. Other forms, conformers and orbital degeneracy aren't counted. Solutes are at 1 mol/L, and water is the pure liquid.", "stand_ins": "So it searched again, with a closed-shell element standing in for the centre, for the forms and outer waters of [Mn(C₂H₅O₇P₂)(OH)(H₂O)₃]⁻. DFT relaxed both results with the real element, and the second was taken if it was clearly lower or a new form.", "energies": "Final energies are single points by PySCF, in the def2-TZVPD basis with density fitting, in SMD's continuum of water at 25 °C, with SMD18's radii for Br and I and at least 2 Å for each metal. Elements past Kr have def2's scalar-relativistic core potentials, and there is no other relativity, no spin–orbit coupling and no counterpoise correction. The second continuum is C-PCM, with 1.2 times the van der Waals radii (1.32 Å for H, and at least 2.4 Å for metals) and no surface tensions. The values in a vacuum are on the same structures. There most ions with two or more negative charges don't bind their last electrons, which only the basis holds in. Open shells are unrestricted. Several fillings of the centre's open shell were tried where its levels lie close.", "water": "With outer waters, a water molecule's chemical potential is the step from (H₂O)₁₂ to (H₂O)₁₃, by the means of about 16 searches of each. Without them, it's that of one molecule in the continuum, at 55.34 mol/L.", "properties": "Charges, spins and Wiberg's bond orders are of ωB97M-V's orbitals in SMD, in intrinsic atomic orbitals that are built on the free atoms' Hartree–Fock orbitals. The frontier levels are that calculation's too, where the lowest empty one is often a diffuse state, and the dipole is about the centre of mass.", "tests": "Of 464 species that were searched again with twice the starts, 13 came out over 14 kJ/mol lower with outer waters, which is 2.5 powers of ten in a constant, and 13 as much higher. The largest fall was 25 kJ/mol. Of 925 searches of outer waters on ions that had several, 1 ended over 25 kJ/mol above their middle one, or the lower of two. Such a stray is left out, but wouldn't be noticed in a complex with a ligand, which nearly always has only one. In 189 reactions with no outer waters, ωB97M-V/def2-QZVPPD was 2.9 kJ/mol from the main method on average (4.2% of their free energies' mean size). In 189 reactions with no outer waters, ωB97M-V by Psi4 was 0.9 kJ/mol from the main method on average (1.3% of their free energies' mean size).", "runs": "The runs below include those on rival forms, whose warnings needn't apply to the forms that are used."}, "results": [{"model": "with 12 outer waters", "equation": "[Mn(H₂O)₆]³⁺ + C₂H₄O₇P₂⁴⁻ ⇌ [Mn(C₂H₅O₇P₂)(OH)(H₂O)₃]⁻ + 2 H₂O", "known_error": "Against 553 binding constants that were measured, or follow from measured constants, ωB97M-V's values with 12 outer waters were 2.5 powers of ten off on average (50% of their mean size), with a mean error of +1.8. The other methods' average misses were: PBE0-D3(BJ) 3.3, r²SCAN-D4 2.9, CCSD(T) 2.5 (on 131). Between like-charged cases that differ only in the ion or the ligand, the 2741 changes were off by 67% of their measured mean size, and 92% of the 1754 of a power of ten or more had the right sign. Within one oxidation state, the 2708 changes were off by 67% of their measured mean size, and 92% of the 1736 of a power of ten or more had the right sign. The check of ωB97M-V, whose marks were 2 powers of ten, 50% and 85%, was missed. For the 172 with a ligand that we class, like this one, as binding by two donors, the mean error was +2.3, with a standard deviation of 1.8. For the 6 with this case's charges, the mean error was +11.4, with a standard deviation of 2.8. For the 4 with this ion, the mean error was −0.1. For the 5 with this ligand, the mean error was +2.5, with a standard deviation of 1.8.", "scatter": "Independent searches of one solute's outer waters scatter by about 6 kJ/mol, which here is a standard deviation of about 1.3 in the value.", "log₁₀ K of binding": {"ωB97M-V": 27.8, "PBE0-D3(BJ)": 29.1, "r²SCAN-D4": 27.5}, "agreement": "The 3 methods agree in sign, and span 1.6, or 6% of ωB97M-V's value. They share the structures and the model of the water, whose errors aren't in that spread."}, {"model": "with no outer waters", "equation": "[Mn(H₂O)₆]³⁺ + C₂H₄O₇P₂⁴⁻ ⇌ [Mn(C₂H₅O₇P₂)(OH)(H₂O)₃]⁻ + 2 H₂O", "known_error": "Against 553 binding constants that were measured, or follow from measured constants, ωB97M-V's values with no outer waters were 9.3 powers of ten off on average (185% of their mean size), with a mean error of +9.3. The other methods' average misses were: PBE0-D3(BJ) 10.0, r²SCAN-D4 10.1, LC-ωPBE-D3(BJ) 10.4, CCSD(T) 9.1 (on 188). Between like-charged cases that differ only in the ion or the ligand, the 2741 changes were off by 121% of their measured mean size, and 93% of the 1754 of a power of ten or more had the right sign. Within one oxidation state, the 2708 changes were off by 120% of their measured mean size, and 93% of the 1736 of a power of ten or more had the right sign. The check of ωB97M-V, whose marks were 2 powers of ten, 50% and 85%, was missed. For the 172 with a ligand that we class, like this one, as binding by two donors, the mean error was +9.8, with a standard deviation of 4.6. For the 6 with this case's charges, the mean error was +37.6, with a standard deviation of 11.6. For the 4 with this ion, the mean error was +18.1. For the 5 with this ligand, the mean error was +17.5, with a standard deviation of 4.3.", "log₁₀ K of binding": {"ωB97M-V": 59.3, "PBE0-D3(BJ)": 62.3, "r²SCAN-D4": 62.3, "LC-ωPBE-D3(BJ)": 60.8}, "agreement": "The 4 methods agree in sign, and span 3.0, or 5% of ωB97M-V's value. They share the structures and the model of the water, whose errors aren't in that spread.", "in_another_continuum": {"ωB97M-V in C-PCM": 90.8}}], "free_energy's_parts_kJ_per_mol": {"ωB97M-V energy in a vacuum": -5018.6, "ωB97M-V SMD solvation": 4690.7, "B3LYP-D4 nuclear motion, with spin and symmetry": -10.9, "total with no outer waters": -338.7, "ωB97M-V change to the model with outer waters": 179.8, "total with 12 outer waters": -158.9}, "species": [{"species": "[Mn(H₂O)₆]³⁺", "spin": "quintet", "spins_tried": ["quintet"], "ωB97M-V_⟨S²⟩": 6.028, "coordination_number": 6, "shape": "octahedral", "bonds_to_the_centre": [{"donor": "H₂O", "B3LYP-D4_lengths_Å": [1.959, 1.96, 1.96, 1.968, 2.158, 2.159], "ωB97M-V_bond_orders": [0.37, 0.37, 0.37, 0.36, 0.2, 0.19]}], "ωB97M-V_charges_e": {"Mn": 1.8, "H₂O, on average": 0.2}, "ωB97M-V_spin_on_the_centre": 3.86, "most_positive_proton": {"on": "O", "ωB97M-V_charge_e": 0.467, "B3LYP-D4_bond_length_Å": 0.977}, "ωB97M-V_levels_eV": {"highest filled": -11.719, "lowest empty": -2.936}, "ωB97M-V_dipole_D": 3.14, "ωB97M-V_SMD_solvation_energy_kJ_per_mol": -1987.3, "B3LYP-D4_zero_point_energy_kJ_per_mol": 394.2, "symmetry_number": 24, "searched": {"relaxations by the learned potential": 264, "constitutions ranked by DFT": 7, "forms that DFT began to relax": 6}, "its_clusters_with_outer_waters": [{"hydrogen_bonds_given_to_the_outer_waters": 12, "hydrogen_bonds_taken_from_them": 2, "ωB97M-V_charge_on_them_e": 1.04, "B3LYP-D4_bonds_to_the_centre_Å": {"H₂O": [1.926, 1.937, 1.943, 1.98, 2.192, 2.28]}, "ωB97M-V_chemical_potential_less_that_with_no_outer_waters_kJ_per_mol": -107.9}, {"hydrogen_bonds_given_to_the_outer_waters": 11, "hydrogen_bonds_taken_from_them": 2, "ωB97M-V_charge_on_them_e": 0.99, "B3LYP-D4_bonds_to_the_centre_Å": {"H₂O": [1.933, 1.938, 1.944, 1.977, 2.217, 2.255]}, "ωB97M-V_chemical_potential_less_that_with_no_outer_waters_kJ_per_mol": -108.4}, {"hydrogen_bonds_given_to_the_outer_waters": 12, "hydrogen_bonds_taken_from_them": 1, "ωB97M-V_charge_on_them_e": 1.03, "B3LYP-D4_bonds_to_the_centre_Å": {"H₂O": [1.927, 1.945, 1.957, 1.99, 2.166, 2.262]}, "ωB97M-V_chemical_potential_less_that_with_no_outer_waters_kJ_per_mol": -102.8}]}, {"species": "C₂H₄O₇P₂⁴⁻", "spin": "singlet", "the_ligands'_movable_protons_are_on": {"alcohol O": 1}, "most_positive_proton": {"on": "O", "ωB97M-V_charge_e": 0.375, "B3LYP-D4_bond_length_Å": 0.977}, "ωB97M-V_most_negative_donor's_charge_e": -1.23, "ωB97M-V_levels_eV": {"highest filled": -8.536, "lowest empty": 1.24}, "ωB97M-V_dipole_D": 9.44, "ωB97M-V_SMD_solvation_energy_kJ_per_mol": -3119.6, "B3LYP-D4_zero_point_energy_kJ_per_mol": 216.3, "symmetry_number": 1, "searched": {"relaxations by the learned potential": 264, "constitutions ranked by DFT": 2, "forms that DFT began to relax": 5}, "its_clusters_with_outer_waters": [{"hydrogen_bonds_given_to_the_outer_waters": 0, "hydrogen_bonds_taken_from_them": 15, "ωB97M-V_charge_on_them_e": -1.2, "ωB97M-V_chemical_potential_less_that_with_no_outer_waters_kJ_per_mol": -110.8}, {"hydrogen_bonds_given_to_the_outer_waters": 0, "hydrogen_bonds_taken_from_them": 14, "ωB97M-V_charge_on_them_e": -1.15, "ωB97M-V_chemical_potential_less_that_with_no_outer_waters_kJ_per_mol": -105.7}, {"hydrogen_bonds_given_to_the_outer_waters": 0, "hydrogen_bonds_taken_from_them": 15, "ωB97M-V_charge_on_them_e": -1.21, "ωB97M-V_chemical_potential_less_that_with_no_outer_waters_kJ_per_mol": -111.9}]}, {"species": "[Mn(C₂H₅O₇P₂)(OH)(H₂O)₃]⁻", "spin": "quintet", "spins_tried": ["quintet"], "ωB97M-V_⟨S²⟩": 6.038, "coordination_number": 6, "shape": "octahedral", "opposite_each_other": ["H₂O and H₂O", "H₂O and phosphoryl O of C₂H₅O₇P₂", "OH and phosphoryl O of C₂H₅O₇P₂"], "bonds_to_the_centre": [{"donor": "phosphoryl O of C₂H₅O₇P₂", "B3LYP-D4_lengths_Å": [1.9, 1.982], "ωB97M-V_bond_orders": [0.43, 0.35]}, {"donor": "OH", "B3LYP-D4_lengths_Å": [1.834], "ωB97M-V_bond_orders": [0.65]}, {"donor": "H₂O", "B3LYP-D4_lengths_Å": [2.11, 2.216, 2.259], "ωB97M-V_bond_orders": [0.22, 0.18, 0.16]}], "ωB97M-V_charges_e": {"Mn": 1.67, "C₂H₅O₇P₂": -2.29, "H₂O, on average": 0.06, "OH": -0.55}, "ωB97M-V_spin_on_the_centre": 3.85, "the_ligands'_movable_protons_are_on": {"phosphoryl O": 1, "alcohol O": 1}, "most_positive_proton": {"on": "O", "ωB97M-V_charge_e": 0.44, "B3LYP-D4_bond_length_Å": 0.972}, "ωB97M-V_levels_eV": {"highest filled": -9.824, "lowest empty": -0.624}, "ωB97M-V_dipole_D": 12.06, "ωB97M-V_SMD_solvation_energy_kJ_per_mol": -354.6, "B3LYP-D4_zero_point_energy_kJ_per_mol": 484.7, "symmetry_number": 1, "searched": {"relaxations by the learned potential": 504, "constitutions ranked by DFT": 56, "forms that DFT began to relax": 18}, "other_forms": [{"form": "[Mn(C₂H₆O₇P₂)(OH)₂(H₂O)₂]⁻", "spin": "quintet", "shape": "octahedral", "donors": {"phosphoryl O of C₂H₆O₇P₂": 2, "OH": 2, "H₂O": 2}, "the_ligands'_movable_protons_are_on": {"phosphoryl O": 2, "alcohol O": 1}, "free_energy_above_it_with_no_outer_waters_kJ_per_mol": {"ωB97M-V": -1.1, "PBE0-D3(BJ)": 1.1, "r²SCAN-D4": 1.7, "LC-ωPBE-D3(BJ)": -3.4}}, {"form": "[Mn(C₂H₅O₇P₂)(OH)(H₂O)₂]⁻", "spin": "quintet", "shape": "square pyramidal", "donors": {"phosphoryl O of C₂H₅O₇P₂": 2, "H₂O": 2, "OH": 1}, "the_ligands'_movable_protons_are_on": {"alcohol O": 1, "phosphoryl O": 1}, "free_energy_above_it_with_no_outer_waters_kJ_per_mol": {"ωB97M-V": 11.8, "PBE0-D3(BJ)": 4.9, "r²SCAN-D4": 7.1, "LC-ωPBE-D3(BJ)": 3.4}}], "B3LYP-D4_harmonic_wavenumbers_cm⁻¹": "22 69 93 117 122 135 137 145 157 176 182 186 191 202 215 231 245 253 260 266 268 280 291 300 322 334 346 353 399 408 412 432 462 465 477 496 516 526 542 555 577 594 631 644 758 770 781 813 905 923 979 991 1023 1052 1076 1104 1144 1144 1189 1319 1381 1436 1441 1571 1582 1586 3013 3040 3127 3139 3536 3598 3636 3738 3784 3802 3804 3815", "B3LYP-D4_atoms_Å": "Mn 0.000 0.000 0.000; O 1.941 -0.136 0.379; P 2.915 -1.242 -0.048; O 4.338 -0.969 0.295; O 2.706 -1.393 -1.649; C 2.351 -2.892 0.570; C 3.067 -3.246 1.875; O 2.725 -3.826 -0.466; P 0.491 -2.994 0.779; O -0.123 -1.890 -0.156; O 0.148 -2.688 2.226; O 0.137 -4.366 0.261; H 2.907 -2.471 2.639; H 2.689 -4.202 2.267; H 4.147 -3.341 1.693; O -0.539 -0.178 2.142; O 0.003 1.833 0.065; O 0.384 -0.017 -2.226; O -2.057 0.101 -0.460; H 2.799 -2.331 -1.916; H 1.976 -4.450 -0.550; H 0.019 0.379 2.707; H -0.289 -1.132 2.349; H 0.898 2.193 0.164; H 0.574 0.871 -2.567; H 1.230 -0.511 -2.295; H -2.566 -0.678 -0.179; H -2.522 0.873 -0.095", "forms_compared_with_outer_waters": {"about": "Each is from its own search, and as DFT left it. Their free energies are by ωB97M-V and the learned potential's vibrations, and are unsure by about 10 kJ/mol. ", "forms": [{"form": "[Mn(C₂H₅O₇P₂)(OH)(H₂O)₃]⁻", "spin": "quintet", "shape": "octahedral", "donors": {"phosphoryl O of C₂H₅O₇P₂": 2, "H₂O": 3, "OH": 1}, "the_ligands'_movable_protons_are_on": {"phosphoryl O": 1, "alcohol O": 1}, "free_energy_kJ_per_mol": 0}, {"form": "[Mn(C₂H₆O₇P₂)(OH)₂(H₂O)₂]⁻", "spin": "quintet", "shape": "octahedral", "donors": {"phosphoryl O of C₂H₆O₇P₂": 2, "OH": 2, "H₂O": 2}, "the_ligands'_movable_protons_are_on": {"phosphoryl O": 2, "alcohol O": 1}, "free_energy_kJ_per_mol": 22}]}, "its_clusters_with_outer_waters": [{"hydrogen_bonds_given_to_the_outer_waters": 5, "hydrogen_bonds_taken_from_them": 9, "ωB97M-V_charge_on_them_e": -0.16, "B3LYP-D4_bonds_to_the_centre_Å": {"phosphoryl O of C₂H₅O₇P₂": [1.878, 1.98], "OH": [1.877], "H₂O": [2.028, 2.212, 2.325]}, "ωB97M-V_chemical_potential_less_that_with_no_outer_waters_kJ_per_mol": -54.1}], "the_first_cluster's_B3LYP-D4_atoms_Å": "Mn 0.000 0.000 0.000; O 1.971 0.118 0.143; P 2.998 -0.896 -0.397; O 4.425 -0.465 -0.202; O 2.654 -1.088 -1.932; C 2.715 -2.523 0.422; C 3.283 -2.468 1.842; O 3.441 -3.500 -0.340; P 0.897 -2.980 0.418; O 0.159 -1.838 -0.351; O 0.404 -3.046 1.852; O 0.796 -4.256 -0.395; H 2.831 -1.648 2.417; H 3.081 -3.413 2.366; H 4.369 -2.309 1.801; O -0.315 -0.446 2.143; O -0.220 1.844 0.270; O 0.243 0.230 -2.301; O -1.991 -0.147 -0.356; H 3.355 -1.547 -2.521; H 2.783 -4.086 -0.757; H 0.241 0.078 2.778; H -0.059 -1.395 2.255; H 0.464 2.220 0.845; H 0.229 1.197 -2.502; H 1.154 -0.092 -2.461; H -2.399 -1.066 -0.241; H -2.521 0.513 0.152; O 1.213 0.996 3.842; H 0.725 1.733 4.238; H 1.872 1.415 3.227; O -2.146 -3.846 2.101; H -1.206 -3.517 2.104; H -2.482 -3.718 3.000; O 5.385 0.669 2.080; H 6.149 1.208 1.827; H 5.096 0.224 1.244; O -3.032 -2.546 -0.172; H -2.531 -3.075 -0.843; H -2.799 -2.967 0.689; O -1.307 -1.636 -3.632; H -0.799 -0.928 -3.171; H -2.213 -1.295 -3.685; O 4.439 -2.247 -3.382; H 5.251 -2.109 -2.826; H 4.604 -1.765 -4.206; O -2.821 2.084 0.971; H -1.841 2.174 0.846; H -2.945 1.968 1.925; O 0.048 2.945 -2.199; H -0.802 3.301 -2.500; H -0.100 2.680 -1.254; O 6.388 -1.778 -1.553; H 7.062 -1.134 -1.817; H 5.738 -1.267 -1.009; O -1.512 -3.923 -2.051; H -0.680 -4.049 -1.546; H -1.355 -3.136 -2.623; O 2.920 1.966 1.987; H 3.834 1.633 2.137; H 2.586 1.378 1.274; O -1.039 -6.092 0.670; H -1.556 -5.481 1.231; H -0.359 -5.503 0.274"}], "run_times": ["a search by a learned potential (OrbMol-v2, with a cheap continuum), with single points by B3LYP-D4 in C-PCM water in PySCF, 2 runs (3 to 22 atoms): 18 to 271 s each on 8 vCPUs (AMD EPYC).", "relaxation of the likeliest forms by B3LYP-D4 in C-PCM water, in PySCF, 2 runs (15 to 22 atoms): 344 to 941 s each on 8 vCPUs (AMD EPYC).", "a search by a learned potential (OrbMol-v2, with a cheap continuum), with single points and forces by B3LYP-D4 in C-PCM water in PySCF (22 atoms): 179 s on 8 vCPUs (Intel Xeon).", "relaxation of the likeliest forms by B3LYP-D4 in C-PCM water, in PySCF (3 atoms): 17 s on 4 vCPUs (AMD EPYC).", "vibrations by B3LYP-D4 in C-PCM water, in PySCF (3 atoms): 5 s on 4 vCPUs (AMD EPYC).", "def2-TZVPD single points in PySCF, in four functionals in SMD water, and in ωB97M-V also in C-PCM and a vacuum, 6 runs (3 to 19 atoms): 11 to 633 s each on 4 vCPUs (AMD EPYC, Intel Xeon).", "vibrations by B3LYP-D4 in C-PCM water, in PySCF, 2 runs (15 to 19 atoms): 218 to 348 s each on 16 vCPUs (AMD EPYC).", "a search of outer waters by a learned potential (OrbMol-v2, with a cheap continuum), 8 runs (51 to 64 atoms): 739 to 1,543 s each on 32 vCPUs (AMD EPYC, Intel Xeon).", "relaxation with outer waters by B3LYP-D4 in C-PCM water, in PySCF, 6 runs (51 to 55 atoms): 835 to 1,481 s each on 16 vCPUs (AMD EPYC).", "vibrations with outer waters by B3LYP-D4 in C-PCM water, in PySCF, 22 runs (51 to 64 atoms): 1,580 to 6,110 s each on 32 vCPUs (AMD EPYC, Intel Xeon).", "def2-TZVPD single points in PySCF, in three functionals in SMD water, 3 runs (55 atoms): 1,295 to 1,653 s each on 16 vCPUs (AMD EPYC).", "a search by a learned potential (OrbMol-v2, with a cheap continuum), with single points by B3LYP-D4 in C-PCM water in PySCF (15 atoms): 89 s on 16 vCPUs (Intel Xeon).", "def2-TZVPD single points in PySCF, in three functionals in SMD water, 3 runs (51 atoms): 578 to 748 s each on 32 vCPUs (AMD EPYC, Intel Xeon).", "a search by a learned potential (OrbMol-v2, with a cheap continuum), with single points and forces by B3LYP-D4 in C-PCM water in PySCF (31 atoms): 1,644 s on 16 vCPUs (AMD EPYC).", "relaxation of the likeliest forms by B3LYP-D4 in C-PCM water, in PySCF, 2 runs (28 atoms): 1,606 to 3,453 s each on 16 vCPUs (AMD EPYC, Intel Xeon).", "a search by a learned potential (OrbMol-v2, with a cheap continuum and a closed-shell stand-in for the centre), with single points and forces by B3LYP-D4 in C-PCM water in PySCF (31 atoms): 4,814 s on 16 vCPUs (Intel Xeon).", "def2-TZVPD single points in PySCF, in four functionals in SMD water, and in ωB97M-V also in C-PCM and a vacuum, 6 runs (25 to 28 atoms): 1,597 to 1,828 s each on 8 vCPUs (AMD EPYC, Intel Xeon).", "vibrations by B3LYP-D4 in C-PCM water, in PySCF, 3 runs (25 to 28 atoms): 1,140 to 1,871 s each on 32 vCPUs (AMD EPYC).", "relaxation with outer waters by B3LYP-D4 in C-PCM water, in PySCF, 4 runs (64 atoms): 2,323 to 3,505 s each on 32 vCPUs (AMD EPYC).", "a search of outer waters by a learned potential (OrbMol-v2, with a cheap continuum), with a closed-shell stand-in for the centre, 2 runs (64 atoms): 1,415 to 1,904 s each on 32 vCPUs (AMD EPYC, Intel Xeon).", "def2-TZVPD single points in PySCF, in three functionals in SMD water, 2 runs (64 atoms): 1,657 to 2,015 s each on 60 vCPUs (AMD EPYC, Intel Xeon)."]}